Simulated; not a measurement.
{"formula": "PdCrTaO6", "space_group": "P4_2nm", "property": "a calculation that gave no result", "of": {"calculation": "magnetocrystalline anisotropy", "settings": {"functional": "r2SCAN", "self-consistent": false}}, "method": {"name": "magnetocrystalline anisotropy, for the crystal as relaxed in r²SCAN+U (U = 1 eV on Cr)", "program": "dft"}, "notes": ["The remaining notes are on the crystal's structure and ground state.", "In our tests on oxides, the gap in r²SCAN with a U missed measured ones by 0.5 eV on average, and was about as often too wide as too narrow.", "r²SCAN+U can choose the wrong magnetic order, or give one to a crystal that really has none."], "structure": {"cell": {"a": 4.612, "c": 9.13}, "sites": [["Pd", "2a", 0, 0, 0], ["Cr", "2a", 0, 0, 0.3339], ["Ta", "2a", 0, 0, 0.6654], ["O", "4c", 0.1934, 0.1934, 0.1695], ["O", "4c", 0.1955, 0.1955, 0.5022], ["O", "4c", 0.1974, 0.1974, 0.8293]], "relaxed_in": "r²SCAN+U (U = 1 eV on Cr)", "starting_structure": "a calculated one from the Alexandria database"}, "ground_state": {"method": "r²SCAN+U", "program": "dft", "energy_above_hull_meV_per_atom": 15, "magnetic_order": "antiferromagnetic"}, "notes_on_the_results": {"notes": ["The anisotropy is not settled, since the spins' response to spin–orbit coupling comes out unstable. An unstable response may be the method's fault, or the calculated collinear order may be no minimum."]}, "run_times": {"this_calculation": ["r²SCAN single point with force-theorem magnetic anisotropy, stopped by an error, 3 runs (36 atoms, 54 k-points, spin-polarised): 2.4 to 3.6 min each on 16 vCPUs (AMD EPYC), summing to 8.9 min."]}}